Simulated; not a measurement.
{"formula": "Y2AsSe", "space_group": "I4_1/amd", "property": "relaxed structure and formation energy", "method": {"name": "r²SCAN", "program": "dft", "known_error": "On compounds other than oxides and halides in our tests, it missed measured formation enthalpies by 0.06 eV per atom and volumes by 1.6% on average. Its competing phases and elements may have used any of our builds. Put on one zero, their energies agreed within 0.13 meV per atom in nine of ten, but about one magnetic run in fifty ended in another state."}, "notes": ["A learned potential took the relaxation's first steps, and DFT finished it. No distortion of lower symmetry was looked for, except any that an order of spins or orbitals brings, so the crystal may be unstable against one.", "The hull is built from a list of measured and predicted phases of these elements, in the same method. Most of those were relaxed by a learned potential and then loosely by DFT, which in a few left the potential's cell as it was.", "In our tests the cohesive energies of 22 transition metals missed by 0.4 eV per atom on average, and a compound carries its elements' errors in proportion.", "The states at the Fermi level are averaged over about 0.1 eV.", "The formation energy is relative to hcp Y (ferromagnetic in r²SCAN, unlike the real metal; the moments lower that metal by about 40 meV per Y atom), black As (not its usual form) and trigonal Se."], "structure": {"origin_choice": 2, "cell": {"a": 5.784, "c": 11.619}, "sites": [["Y", "8e", 0, 0.25, 0.1188], ["As", "4a", 0, 0.75, 0.125], ["Se", "4b", 0, 0.25, 0.375]], "relaxed_in": "r²SCAN", "before_relaxation": {"source": "a guess, made by putting other elements into another crystal's structure, and relaxing or resizing it with learned potentials", "space_group": "I4_1/amd", "origin_choice": 2, "cell": {"a": 5.783, "c": 11.607}, "sites": [["Y", "8e", 0, 0.25, 0.1205], ["As", "4a", 0, 0.75, 0.125], ["Se", "4b", 0, 0.25, 0.375]]}}, "values": {"formation_energy_eV_per_atom": -1.983, "energy_above_hull_meV_per_atom": 0, "cohesive_energy_eV_per_atom": 5.39, "band_gap_eV": 0.0, "states_at_fermi_level_per_eV_per_atom": 0.33, "unenhanced_sommerfeld_coefficient_mJ_per_K2_per_mol_of_atoms": 0.77, "density_g_per_cm3": 5.67, "volume_Å3_per_atom": 24.3, "magnetic_order": "none", "dimensions_of_bonding": 3, "is_polar": false, "nearest_neighbours_Å": {"Y–As": 2.83, "Y–Se": 2.89}, "neighbours": {"Y": "3 As (1 at 2.83 and 2 at 2.89 Å) and 3 Se (2 at 2.89 and 1 at 2.98 Å) [YAs₃Se₃ octahedron]", "As": "6 Y (2 at 2.83 and 4 at 2.89 Å)", "Se": "6 Y (4 at 2.89 and 2 at 2.98 Å)"}, "shortest_distances_of_other_pairs_Å": {"Y–Y": 4.0}, "lowest_mixture_of_other_formulas": [{"formula": "Y8As3Se5", "space_group": "R-3m", "share_of_atoms": 0.571, "formation_energy_eV_per_atom": -1.996, "structure_is_by_analogy": true}, {"formula": "Y3As2Se", "space_group": "Immm", "share_of_atoms": 0.429, "formation_energy_eV_per_atom": -1.952, "structure_is_from": "OQMD"}], "energy_above_that_mixture_meV_per_atom": -6}, "notes_on_the_results": {"notes": ["Through its 3 As and 3 Se, Y shares edges with 12 Y, and corners with 6 Y (Y–As/Se–Y 177 to 180°).", "Another structure of this formula, one built by analogy with a form of Sm₂AsSe, in space group R-3m, lies 1 meV per atom below the crystal, which counts as a tie, and has nearly the same volume.", "The relaxed crystal is itself among the listed phases, one built by analogy with a form of Sm₂AsSe.", "No lower state came from starting with parallel spins."]}, "run_times": {"relaxation_and_ground_state": ["The learned potential PET-MAD, first guess at the structure, which DFT may not use (8 atoms): 9 s on 4 vCPUs (AMD EPYC).", "r²SCAN single point, 5 runs (8 atoms): from 6 s (200 k-points, light settings) to 13 s (432 k-points) on 4 vCPUs, summing to 48 s.", "r²SCAN relaxation (8 atoms, 200 k-points, 5 steps): 17 s on 4 vCPUs (Intel Xeon).", "r²SCAN relaxation (8 atoms, 432 k-points, 3 steps): 7 s on 16 vCPUs (AMD EPYC).", "r²SCAN single point with band energies (8 atoms, 245 k-points, bands at 105 k-points): 14 s on 4 vCPUs (AMD EPYC).", "Together these used 7.7 vCPU-minutes."]}}